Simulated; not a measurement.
{"material": "amorphous SiO₂/largely crystalline HfO₂ with an oxide layer of 75% Zr and 25% P", "family": "dipole layers between amorphous silica and largely crystalline hafnia", "design": {"dopant": "P", "codopant": "Zr", "share": 75}, "added_cations_1e14_per_cm2": {"P": 1.81, "Zr": 5.44}, "method": "Learned potentials made this structure. NEP89 quenched the two films, and PET-MAD relaxed them, and then, with every mass set to 25 u, melted the middle of the stack at 5000 K, held it at 3200 K for 4.5 ps, cooled it to 1400 K in 9 ps and then to 100 K, and relaxed it. r²SCAN at 500 eV (PAW, Γ point, dipole correction) then relaxed it for up to 12 steps, towards 0.12 eV/Å. Atoms tagged 0 stayed where the potentials put them, and those tagged 2 moved as one body. The undoped stacks' and crystalline oxides' values were calculated beforehand in the DFT code, with the same PAW files. A threshold shift is the vacuum step of a blank, which is the same stack with a layer of HfO₂, less this stack's. In trials with P alone, no chain of bonds joined the silica to the hafnia in 3 of 16 cells. The shift of such a cell is that of two separate faces with the oxide between them, and not of a bonded gate stack.", "check_against_measurements": "This method missed its check: for six elements, differences between mean shifts were 0.32 V off, where 0.25 was allowed and predicting no change gives 0.44. That supports a large change's direction, and not its size. The other quantities are unchecked. No measured shift was compared for P. No measured shift was compared for Zr.", "limits": "There is no silicon channel, gate metal or fixed charge, and the layer was put at the interface by hand. The potentials have no explicit long-range electrostatics. PET-MAD's energies favour large dipoles more than r²SCAN's do, so it probably exaggerates differences between layers. The slab's free faces can set its gap. The melt's height is fixed by an assumed volume for each oxide, which the added thickness mostly repeats.", "note": "This is one small glass. Its step scatters from glass to glass by 0.6 to 1.2 V, depending on the layer, so only the mean of many is a prediction. A state's shares are as the DFT code divides it among the atoms, and another division would give other shares.", "zero_of_the_shifts": "The blank only adds HfO₂ to HfO₂, which should shift nothing, yet its vacuum step lies 0.26 ± 0.05 V from that of the stack with no layer, for an unknown cause. So the zero of these shifts is unsure by about that much, and those from the blank were mostly more negative than the measured ones. This layer's mean shift is negative from the blank and positive from the stack with no layer, so the calculation doesn't show which way it moves a threshold.", "threshold_shift_of_all_cells_V": {"mean": -0.114, "standard_error": 0.075, "cells": 125, "mean_from_the_stack_with_no_layer": 0.138}, "r2SCAN": {"vacuum_step_hafnia_less_silica_eV": -1.356, "slab_gap_eV": 3.821, "highest_filled_state_shares": {"O": 0.95, "Si": 0.0, "Hf": 0.04, "Zr": 0.01, "P": 0.0}, "lowest_empty_state_shares": {"O": 0.34, "Si": 0.0, "Hf": 0.02, "Zr": 0.63, "P": 0.01}, "threshold_shift_V": -0.214, "largest_force_left_eV_per_angstrom": 0.108, "dopants": {"P": {"effective_coordination_number": 3.95, "oxygen_bond_angstrom": 1.539, "share_of_its_oxygens_on_Si": 0.0, "share_of_its_oxygens_on_Hf": 0.38}, "Zr": {"effective_coordination_number": 5.28, "oxygen_bond_angstrom": 2.087, "share_of_its_oxygens_on_Si": 0.21, "share_of_its_oxygens_on_Hf": 0.5}}, "Si_O_Si_bridges": 45, "oxygens_on_one_Si": 6, "O_O_bonds": 0}, "structure_from_the_learned_potentials": {"cell_angstrom": [10.5, 10.5, 29.0], "elements": "O Si Si O O Si Si O O Si O O O O O O Si Si O O O O O Si O O O O O Si O O Si Si Si O O O O O Si O Si O O Si O Si O O O O O O Si Si Si O Si O Si O O O O O Si Si Si O O O O O O O Hf O O Hf Hf O Hf O Hf O O Hf O O O Hf O O Hf O Hf O O Hf O O O O Hf O O O Hf Hf O O O Hf O Hf O Hf O O O Hf O Hf O Hf O O O Hf O O Hf O O Hf O Hf O O O Hf O O Zr O O O Zr O P Zr Zr O O O O O O O O P Zr O O Zr O O O", "tags": "0111011010010010000011001111000001011000110100110100011000110100110110001221211212112121121222211112112222122112222121112112211212111221221121221111111111111111111111111", "positions_angstrom": [[3.617, 1.126, 7.14], [0.237, 0.863, 11.297], [8.066, 0.841, 11.762], [7.986, 0.951, 10.101], [2.63, 7.328, 5.314], [0.216, 6.204, 12.624], [3.03, 1.329, 11.124], [6.095, 4.151, 5.55], [10.007, 7.691, 12.804], [1.507, 3.139, 5.936], [9.418, 0.23, 5.767], [2.249, 8.307, 9.887], [2.141, 4.634, 5.697], [0.182, 6.115, 5.759], [6.2, 3.345, 10.004], [10.441, 2.784, 5.604], [6.279, 2.517, 5.741], [1.749, 6.162, 6.09], [7.219, 9.412, 6.619], [8.988, 1.961, 7.69], [3.524, 10.323, 11.163], [0.128, 9.736, 11.333], [2.459, 2.173, 5.04], [8.832, 9.543, 6.72], [7.046, 1.709, 12.691], [4.708, 8.118, 10.91], [8.876, 7.769, 10.466], [2.79, 8.353, 12.612], [9.32, 8.074, 6.324], [2.61, 7.685, 8.409], [4.846, 8.746, 6.08], [6.202, 2.205, 7.34], [6.778, 5.261, 6.541], [9.397, 8.717, 11.694], [9.443, 6.507, 6.695], [0.019, 1.285, 9.74], [4.115, 2.295, 11.753], [1.699, 2.822, 7.531], [9.465, 6.393, 8.327], [7.808, 2.2, 5.289], [2.989, 7.115, 13.644], [6.388, 4.594, 12.311], [3.26, 8.761, 5.857], [0.098, 5.907, 10.987], [5.09, 1.649, 5.024], [9.194, 1.832, 6.065], [2.788, 1.664, 9.587], [3.245, 8.756, 11.133], [9.324, 9.931, 8.219], [8.29, 5.073, 10.368], [3.969, 6.852, 8.723], [2.619, 8.9, 7.335], [6.53, 4.688, 8.041], [1.606, 1.454, 11.878], [6.738, 4.751, 10.714], [3.077, 2.262, 8.167], [6.088, 8.315, 6.986], [6.265, 6.781, 6.496], [9.332, 6.27, 9.978], [9.522, 1.465, 12.188], [3.602, 1.123, 5.509], [3.21, 10.096, 16.676], [8.343, 5.433, 6.196], [1.749, 6.509, 7.697], [8.157, 9.726, 12.09], [1.779, 6.12, 13.12], [5.746, 3.326, 8.418], [9.164, 0.911, 8.931], [5.222, 7.326, 9.621], [5.972, 8.356, 8.619], [3.092, 10.142, 5.007], [4.138, 3.494, 8.267], [6.197, 0.002, 18.076], [0.294, 7.862, 21.97], [0.343, 9.613, 23.925], [6.777, 9.599, 20.363], [1.709, 9.612, 22.45], [1.163, 3.989, 18.08], [6.383, 3.938, 14.795], [6.957, 2.605, 22.468], [0.212, 7.973, 19.794], [5.546, 0.86, 21.98], [5.479, 0.627, 19.857], [3.67, 7.807, 18.233], [9.549, 4.356, 23.56], [4.179, 3.788, 18.518], [8.401, 9.609, 23.99], [8.068, 2.843, 18.393], [9.042, 4.737, 18.549], [8.069, 4.355, 22.182], [8.239, 5.83, 15.877], [6.957, 6.106, 22.468], [3.144, 9.61, 23.984], [8.403, 6.109, 23.99], [1.708, 2.611, 22.447], [6.728, 6.077, 20.354], [5.094, 7.698, 19.834], [8.72, 0.868, 18.393], [1.284, 0.876, 18.356], [6.961, 9.607, 22.464], [1.448, 9.627, 20.312], [5.416, 1.526, 14.718], [5.587, 2.605, 23.94], [5.542, 4.354, 21.982], [1.707, 6.112, 22.45], [2.823, 7.862, 22.166], [9.052, 7.501, 18.75], [8.072, 7.857, 22.177], [9.547, 7.858, 23.56], [5.438, 4.576, 19.958], [9.446, 2.671, 19.958], [5.543, 7.851, 21.981], [8.402, 2.605, 23.993], [9.55, 0.858, 23.559], [5.588, 6.103, 23.941], [7.908, 9.387, 18.632], [0.292, 4.36, 21.968], [2.723, 9.672, 18.581], [6.398, 2.298, 16.948], [5.668, 6.032, 16.237], [0.345, 2.611, 23.926], [2.464, 2.572, 18.451], [6.535, 2.545, 20.045], [4.29, 4.359, 23.562], [5.587, 9.607, 23.931], [0.184, 4.341, 19.751], [1.002, 6.14, 20.231], [2.826, 0.859, 22.164], [9.432, 9.603, 20.03], [4.291, 7.858, 23.562], [3.174, 4.981, 16.156], [4.13, 6.002, 20.12], [10.396, 0.849, 19.817], [2.822, 4.364, 22.166], [0.343, 6.109, 23.926], [2.322, 6.924, 16.892], [0.297, 0.865, 21.968], [4.292, 0.858, 23.561], [7.239, 7.999, 14.344], [4.172, 9.543, 20.079], [8.074, 0.858, 22.173], [7.758, 6.3, 17.77], [3.145, 2.61, 23.977], [3.145, 6.112, 23.981], [4.85, 0.545, 16.521], [9.912, 5.197, 13.62], [4.52, 6.51, 13.662], [8.827, 3.014, 16.282], [7.436, 2.02, 15.161], [6.609, 4.559, 18.172], [2.731, 3.684, 15.366], [5.212, 4.116, 16.721], [5.331, 2.904, 13.12], [5.982, 6.069, 10.199], [5.754, 9.392, 15.701], [3.603, 3.628, 14.121], [2.679, 7.628, 15.146], [8.048, 8.677, 16.615], [6.483, 7.761, 18.402], [3.948, 1.115, 18.627], [7.856, 0.013, 15.001], [7.231, 9.132, 15.392], [6.348, 6.097, 14.403], [0.569, 6.11, 16.455], [3.332, 2.583, 16.35], [9.989, 4.788, 15.588], [1.256, 3.556, 15.169], [1.217, 8.285, 18.054], [1.59, 2.699, 20.306]]}, "structure_after_r2SCAN": {"cell_angstrom": [10.5, 10.5, 29.0], "elements": "O Si Si O O Si Si O O Si O O O O O O Si Si O O O O O Si O O O O O Si O O Si Si Si O O O O O Si O Si O O Si O Si O O O O O O Si Si Si O Si O Si O O O O O Si Si Si O O O O O O O Hf O O Hf Hf O Hf O Hf O O Hf O O O Hf O O Hf O Hf O O Hf O O O O Hf O O O Hf Hf O O O Hf O Hf O Hf O O O Hf O Hf O Hf O O O Hf O O Hf O O Hf O Hf O O O Hf O O Zr O O O Zr O P Zr Zr O O O O O O O O P Zr O O Zr O O O", "tags": "0111011010010010000011001111000001011000110100110100011000110100110110001221211212112121121222211112112222122112222121112112211212111221221121221111111111111111111111111", "positions_angstrom": [[3.617, 1.126, 7.14], [0.168, 0.813, 11.311], [8.002, 0.733, 11.678], [7.924, 0.91, 10.039], [2.63, 7.328, 5.314], [0.112, 6.065, 12.519], [2.915, 1.282, 11.031], [6.095, 4.151, 5.55], [9.97, 7.578, 12.745], [1.507, 3.139, 5.936], [9.418, 0.23, 5.767], [2.232, 8.319, 9.865], [2.141, 4.634, 5.697], [0.182, 6.115, 5.759], [6.195, 3.326, 9.995], [10.441, 2.784, 5.604], [6.279, 2.517, 5.741], [1.749, 6.162, 6.09], [7.219, 9.412, 6.619], [8.988, 1.961, 7.69], [3.433, 10.301, 11.282], [0.087, 9.684, 11.342], [2.459, 2.173, 5.04], [8.832, 9.543, 6.72], [6.946, 1.583, 12.578], [4.701, 8.174, 10.882], [8.833, 7.718, 10.426], [2.704, 8.171, 12.535], [9.32, 8.074, 6.324], [2.61, 7.685, 8.409], [4.846, 8.746, 6.08], [6.202, 2.205, 7.34], [6.778, 5.261, 6.541], [9.366, 8.636, 11.664], [9.443, 6.507, 6.695], [-0.042, 1.267, 9.767], [4.004, 2.356, 11.429], [1.699, 2.822, 7.531], [9.465, 6.393, 8.327], [7.808, 2.2, 5.289], [2.878, 6.872, 13.484], [6.361, 4.514, 12.276], [3.26, 8.761, 5.857], [0.081, 5.848, 10.878], [5.09, 1.649, 5.024], [9.194, 1.832, 6.065], [2.682, 1.476, 9.471], [3.207, 8.728, 11.131], [9.324, 9.931, 8.219], [8.256, 5.043, 10.335], [3.969, 6.852, 8.723], [2.619, 8.9, 7.335], [6.53, 4.688, 8.041], [1.533, 1.442, 11.855], [6.714, 4.738, 10.691], [3.077, 2.262, 8.167], [6.088, 8.315, 6.986], [6.265, 6.781, 6.496], [9.3, 6.232, 9.938], [9.424, 1.374, 12.187], [3.602, 1.123, 5.509], [2.919, 9.746, 16.314], [8.343, 5.433, 6.196], [1.749, 6.509, 7.697], [8.099, 9.631, 12.002], [1.664, 5.892, 12.983], [5.746, 3.326, 8.418], [9.139, 0.901, 8.917], [5.214, 7.337, 9.625], [5.972, 8.356, 8.619], [3.092, 10.142, 5.007], [4.138, 3.494, 8.267], [5.852, -0.402, 17.688], [-0.046, 7.461, 21.573], [0.002, 9.212, 23.528], [6.439, 9.208, 19.977], [1.368, 9.21, 22.053], [0.757, 3.541, 17.639], [6.153, 3.616, 14.596], [6.617, 2.203, 22.072], [-0.122, 7.579, 19.398], [5.206, 0.458, 21.583], [5.149, 0.242, 19.463], [3.345, 7.446, 17.925], [9.209, 3.954, 23.164], [3.833, 3.388, 18.162], [8.061, 9.208, 23.593], [7.746, 2.446, 18.061], [8.705, 4.353, 18.222], [7.728, 3.953, 21.785], [7.949, 5.483, 15.591], [6.617, 5.704, 22.071], [2.804, 9.208, 23.588], [8.063, 5.708, 23.593], [1.368, 2.209, 22.05], [6.411, 5.67, 19.934], [4.761, 7.334, 19.469], [8.394, 0.475, 18.022], [0.954, 0.481, 17.971], [6.62, 9.205, 22.067], [1.108, 9.247, 19.933], [5.127, 1.25, 14.353], [5.247, 2.204, 23.544], [5.201, 3.953, 21.585], [1.367, 5.71, 22.053], [2.483, 7.46, 21.769], [8.708, 7.106, 18.385], [7.731, 7.455, 21.78], [9.207, 7.456, 23.163], [5.086, 4.177, 19.581], [9.13, 2.267, 19.601], [5.203, 7.449, 21.585], [8.062, 2.203, 23.597], [9.209, 0.457, 23.162], [5.248, 5.702, 23.544], [7.58, 8.996, 18.251], [-0.049, 3.959, 21.572], [2.401, 9.32, 18.218], [6.1, 1.886, 16.612], [5.402, 5.651, 16.0], [0.004, 2.209, 23.529], [2.12, 2.178, 18.042], [6.211, 2.141, 19.699], [3.95, 3.957, 23.166], [5.246, 9.206, 23.534], [-0.142, 3.936, 19.358], [0.679, 5.738, 19.814], [2.485, 0.458, 21.767], [9.102, 9.204, 19.648], [3.95, 7.456, 23.166], [2.851, 4.62, 15.884], [3.807, 5.621, 19.755], [10.064, 0.44, 19.426], [2.481, 3.962, 21.769], [0.003, 5.708, 23.53], [2.045, 6.53, 16.631], [-0.044, 0.463, 21.571], [3.951, 0.456, 23.164], [7.074, 7.686, 13.96], [3.838, 9.18, 19.726], [7.734, 0.456, 21.777], [7.377, 5.886, 17.489], [2.804, 2.209, 23.58], [2.804, 5.711, 23.585], [4.557, 0.164, 16.117], [9.722, 5.03, 13.398], [4.371, 6.223, 13.446], [8.562, 2.659, 15.988], [7.211, 1.672, 14.873], [6.284, 4.106, 17.833], [2.436, 3.361, 15.025], [4.908, 3.732, 16.366], [5.168, 2.723, 12.907], [5.948, 6.067, 10.222], [5.49, 9.054, 15.242], [3.388, 3.382, 13.84], [2.529, 7.332, 14.987], [7.75, 8.354, 16.255], [6.144, 7.399, 18.035], [3.612, 0.748, 18.27], [7.614, -0.309, 14.664], [6.983, 8.808, 15.009], [6.211, 5.793, 14.166], [0.274, 5.775, 16.176], [2.987, 2.211, 15.968], [9.73, 4.45, 15.327], [0.976, 3.248, 14.754], [0.902, 7.931, 17.697], [1.283, 2.327, 19.903]]}, "run_times": ["melt and quench of 2 cells with the learned potential PET-MAD, 64 runs (169 atoms): 2,249 to 5,240 s each on 4 vCPUs (AMD EPYC, Intel Xeon).", "r²SCAN relaxation, 126 runs (169 atoms): 118 to 813 s each on 16 vCPUs (AMD EPYC, Intel Xeon).", "HSE06 single point, 3 runs (169 atoms): 500 to 731 s each on 16 vCPUs (AMD EPYC)."]}